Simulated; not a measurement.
{"formula": "Y5SiBi4", "space_group": "I4/m", "property": "relaxed structure and formation energy", "method": {"name": "r²SCAN+rVV10", "program": "dft"}, "notes": ["A learned potential took the relaxation's first steps, and DFT finished it. No distortion of lower symmetry was looked for, except any that an order of spins or orbitals brings, so the crystal may be unstable against one.", "The hull is built from a list of measured and predicted phases of these elements, in the same method. Most of those were relaxed by a learned potential and then loosely by DFT, which in a few left the potential's cell as it was.", "In our tests the cohesive energies of 22 transition metals missed by 0.4 eV per atom on average, and a compound carries its elements' errors in proportion.", "Without spin–orbit coupling, which lowers free atoms of Tl, Pb, Bi and Po, the cohesive energy is too high.", "The states at the Fermi level are averaged over about 0.1 eV.", "A label such as Y1 counts that element's sites, in the structure's order.", "Our list of phases has no other structure of this formula, so none was compared."], "values": {"formation_energy_eV_per_atom": -1.012, "energy_above_hull_meV_per_atom": 86, "cohesive_energy_eV_per_atom": 4.68, "band_gap_eV": 0.0, "states_at_fermi_level_per_eV_per_atom": 0.26, "unenhanced_sommerfeld_coefficient_mJ_per_K2_per_mol_of_atoms": 0.62, "density_g_per_cm3": 7.28, "volume_Å3_per_atom": 29.85, "magnetic_order": "none", "formation_energy_with_spin_orbit_eV_per_atom": -1.013, "band_gap_with_spin_orbit_eV": 0.0, "states_at_fermi_level_with_spin_orbit_per_eV_per_atom": 0.24, "dimensions_of_bonding": 3, "is_polar": false, "nearest_neighbours_Å": {"Y–Si": 2.93, "Y–Bi": 3.11}, "neighbours": {"Y1": "2 Si at 3.11 Å and 4 Bi at 3.11 Å", "Y2": "1 Si at 2.93 Å and 5 Bi at 3.11 to 3.20 Å", "Si": "6 Y (4 at 2.93 and 2 at 3.11 Å) [octahedron]", "Bi": "6 Y at 3.11 to 3.20 Å [octahedron, angles 83 to 95°]"}, "lowest_mixture_of_other_formulas": [{"formula": "YBi", "space_group": "Fm-3m", "share_of_atoms": 0.8, "formation_energy_eV_per_atom": -1.141, "structure_is_from": "the Materials Project"}, {"formula": "YSi", "space_group": "Cmcm", "share_of_atoms": 0.2, "formation_energy_eV_per_atom": -0.925, "structure_is_from": "the Materials Project"}], "energy_above_that_mixture_meV_per_atom": 86}, "structure": {"cell": {"a": 9.802, "c": 6.213}, "sites": [["Y", "2a", 0, 0, 0], ["Y", "8h", 0.2175, 0.4029, 0], ["Si", "2b", 0, 0, 0.5], ["Bi", "8h", 0.0934, 0.6965, 0]], "relaxed_in": "r²SCAN+rVV10", "before_relaxation": {"source": "a calculated one from the Alexandria database", "space_group": "I4/m", "cell": {"a": 9.865, "c": 6.252}, "sites": [["Y", "2a", 0, 0, 0], ["Y", "8h", 0.2202, 0.4026, 0], ["Si", "2b", 0, 0, 0.5], ["Bi", "8h", 0.0921, 0.6953, 0]]}}, "notes_on_the_results": {"notes": ["The values with spin–orbit coupling rest on a further run, with no atom moved. All the others leave it out. The coupling's change in the states at the Fermi level is only rough, above all near a band's edge, since its tetrahedra aren't corrected for the bands' curvature.", "The formation energy is relative to hcp Y (ferromagnetic in r²SCAN+rVV10, unlike the real metal; the moments lower that metal by about 40 meV per Y atom), diamond Si and rhombohedral Bi.", "No lower state came from starting with parallel spins."], "on_the_method": {"known_error": "On compounds with a large volume per atom in our tests, it missed measured formation enthalpies by 0.06 eV per atom and volumes by 1.7% on average. Its competing phases and elements may have used any of our builds. Put on one zero, their energies agreed within 0.13 meV per atom in nine of ten, but about one magnetic run in fifty ended in another state."}}, "run_times": {"relaxation_and_ground_state": ["The learned potential PET-MAD, first guess at the structure, which DFT may not use (10 atoms): 12 s on 4 vCPUs (AMD EPYC).", "r²SCAN+rVV10 single point, 2 runs (10 atoms): 6 s (32 k-points, spin-polarised) and 7 s (108 k-points, light settings) on 4 vCPUs (AMD EPYC).", "r²SCAN+rVV10 single point, 3 runs (10 atoms): from 4 s (108 k-points, spin-polarised, light settings) to 12 s (320 k-points) on 16 vCPUs, summing to 23 s.", "r²SCAN+rVV10 relaxation (10 atoms, 160 k-points, 4 steps): 14 s on 16 vCPUs (Intel Xeon).", "r²SCAN+rVV10 single point with band energies (10 atoms, 160 k-points, bands at 112 k-points): 15 s on 16 vCPUs (Intel Xeon).", "r²SCAN+rVV10 single point with density of states (10 atoms, 81 k-points, 648-point k-mesh for the density of states): 6 s on 16 vCPUs (AMD EPYC).", "r²SCAN+rVV10+SOC single point with density of states (10 atoms, 81 k-points, 648-point k-mesh for the density of states): 33 s on 16 vCPUs (Intel Xeon).", "Together these used 26 vCPU-minutes."]}}